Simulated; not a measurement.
{"formula": "Sn4GeSe6", "space_group": "Cc", "property": "effective masses", "method": {"name": "r²SCAN+rVV10 without spin–orbit coupling or phonons, as the bare bands' conductivity masses, averaged over each edge's carriers at 300 K", "program": "The DFT code and BoltzTraP2 26.3.1", "known_error": "In our tests against HSE06 with spin–orbit coupling, r²SCAN's mean masses were 8% off for the electrons of 12 semiconductors and 13% off for the holes of nine, which were mostly too light."}, "notes": ["A carrier's mass is the harmonic mean over directions.", "The distance to the next band is the least at one k-point, among the states within 0.1 eV of the edge.", "Spin–orbit coupling on its heavy atoms can change the masses markedly.", "Coordinates of k are in the reciprocal axes of the conventional cell."], "caution": "The crystal's structure or ground state is in some doubt; see the notes after the results.", "structure": {"cell": {"a": 17.235, "b": 7.024, "c": 13.089, "beta": 121.99}, "sites": [["Sn", "4a", 0, 0.0887, 0], ["Sn", "4a", 0.0021, 0.3666, 0.2712], ["Sn", "4a", 0.1756, 0.1656, 0.7965], ["Sn", "4a", 0.3183, 0.2919, 0.1978], ["Ge", "4a", 0.2515, 0.2339, 0.5793], ["Se", "4a", 0.0197, 0.2426, 0.8204], ["Se", "4a", 0.0912, 0.25, 0.5125], ["Se", "4a", 0.146, 0.2043, 0.2083], ["Se", "4a", 0.2843, 0.4983, 0.5037], ["Se", "4a", 0.3055, 0.0321, 0.0262], ["Se", "4a", 0.3461, 0.2341, 0.792]], "relaxed_in": "r²SCAN+rVV10", "starting_structure": "a calculated one from the Alexandria database"}, "values": {"electron_mass_mₑ": 1.1, "electron_masses_by_direction_mₑ": {"at 9° from [101]": 0.88, "along b": 1.1, "at 9° from [10−1]": 1.5}, "electron_density_of_states_mass_mₑ": 1.7, "effective_density_of_conduction_states_at_300_K_per_cm3": 5.5e+19, "conduction_bottom_at": "near k = (0.25, 0, −0.25)", "distance_to_the_next_conduction_band_eV": 0.25, "hole_mass_mₑ": 0.46, "hole_masses_by_direction_mₑ": {"along a": 0.18, "normal to the ab plane": 1.6, "along b": 3.7}, "hole_density_of_states_mass_mₑ": 1.6, "effective_density_of_valence_states_at_300_K_per_cm3": 5e+19, "valence_top_at": "near k = (0.58, 0.04, −0.39)", "distance_to_the_next_valence_band_eV": 0.08}, "ground_state": {"method": "r²SCAN+rVV10", "program": "dft", "energy_above_hull_meV_per_atom": 110, "magnetic_order": "none"}, "notes_on_the_results": {"notes": ["The remaining notes are on the crystal's structure and ground state.", "The crystal's relaxation moved far from the starting structure.", "At its size, the gap in r²SCAN+rVV10 is typically 20 to 40% too narrow, by our tests, and can be under half the real one."]}, "run_times": {"this_property": ["r²SCAN+rVV10 single point with band energies, 7 runs (22 atoms, 45 k-points): from 22 s (bands at 2 k-points) to 7.4 min (bands at 231 k-points) on 16 vCPUs, summing to 27 min.", "BoltzTraP2, band interpolation and Boltzmann transport (22 atoms, 4 bands, 751 irreducible k-points): 22 s on 4 vCPUs (AMD EPYC).", "Together these used 7.2 vCPU-hours."]}}